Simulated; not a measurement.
{"series": "Ir(acac)* → Ir* + acac* (acac is acetylacetonate, C5H7O2), on the clean faces of conductors", "what_changes": "the face", "about": "These values are gathered from the members' own records, and the series may have further members that aren't given here. A pair of members is compared in the methods that have both. The methods disagree on it if two put it in opposite orders, each by more than any stated margin, and it's otherwise too close to tell if one is within that margin. Signs are counted likewise. A percentage is null where the mean size is within the margin. Agreement between methods doesn't show that they're right.", "quantities": [{"quantity": "the reaction's energy, in eV", "methods_and_checks": ["Plane-wave PAW DFT. rev-vdW-DF2 made the structures and vibrations, from starts that learned potentials proposed, and r²SCAN+rVV10, optB88-vdW and RPBE are single points on those structures. optB88-vdW is close kin to rev-vdW-DF2, so their agreement shows little, and RPBE has no dispersion, so it binds large fragments too weakly. A star marks what is adsorbed. Each fragment is alone in its cell on a clean face, where a film that grows is crowded and rough. Energies are electronic, with no zero-point energy unless they say so. Against 9 binding energies of H, O and small molecules on Ru, Rh and Ir, derived from measurements, the mean absolute error was 0.33 eV (29% of the mean size) in rev-vdW-DF2, 0.49 (43%) in r²SCAN+rVV10, 0.33 (29%) in optB88-vdW and 0.29 (25%) in RPBE. In rev-vdW-DF2, all of them were too strong. RPBE's error is mostly that of NH₃ and two alkanes, which it binds too weakly or not at all. In rev-vdW-DF2, 7 differences between them of over 0.2 eV (0.61 on average) were 25% off, and 100% had the right sign. So rev-vdW-DF2 missed our pass mark (0.2 eV and 25%, with differences under 50% off and 85% right in sign). Trends between faces are barely tested. No measured case had a halogen, a precursor or a large ligand, or was on Mo or a compound. In all 26 whole reactions that were checked against tabulated enthalpies (of metal halides, carbonyls and RuO₄), all four methods put the way from the gaseous precursor to the film too far uphill, by a mean 1.6 to 1.9 eV a molecule (47% to 57% of the mean size). Their spread doesn't show this error, and how it's shared among the steps is unknown."], "members": [{"member": "Ir(100)", "rev-vdW-DF2": 0.09, "r²SCAN+rVV10": 0.13, "optB88-vdW": 0.08, "RPBE": 0.0}, {"member": "Ir(111)", "rev-vdW-DF2": 0.53, "r²SCAN+rVV10": 0.57, "optB88-vdW": 0.53, "RPBE": 0.72}, {"member": "Ir(211)", "rev-vdW-DF2": -0.15, "r²SCAN+rVV10": -0.11, "optB88-vdW": -0.15, "RPBE": -0.21}, {"member": "IrAl(110)", "rev-vdW-DF2": 0.07, "r²SCAN+rVV10": 0.25, "optB88-vdW": 0.03, "RPBE": 0.1}, {"member": "IrSi(011)", "rev-vdW-DF2": 0.09, "r²SCAN+rVV10": 0.06, "optB88-vdW": 0.24, "RPBE": 0.48}], "agreement": {"margin": 0.05, "all methods but RPBE": {"on_each_member's_sign": {"agree": 4, "disagree": 0, "too_close_to_tell": 1}, "on_each_pair's_order": {"agree": 7, "disagree": 2, "too_close_to_tell": 1}}, "all methods": {"on_each_member's_sign": {"agree": 3, "disagree": 0, "too_close_to_tell": 2}, "on_each_pair's_order": {"agree": 7, "disagree": 2, "too_close_to_tell": 1}}, "r²SCAN+rVV10 against rev-vdW-DF2": {"on_each_member's_sign": {"agree": 5, "disagree": 0}, "on_each_pair's_order": {"agree": 7, "disagree": 0, "too_close_to_tell": 3}, "mean_difference": 0.054, "mean_absolute_difference_as_percent_of_the_mean_size": 35.5, "mean_absolute_difference_in_changes_between_members_as_percent_of_their_mean_size": 30.4}, "optB88-vdW against rev-vdW-DF2": {"on_each_member's_sign": {"agree": 4, "disagree": 0, "too_close_to_tell": 1}, "on_each_pair's_order": {"agree": 7, "disagree": 0, "too_close_to_tell": 3}, "mean_difference": 0.02, "mean_absolute_difference_as_percent_of_the_mean_size": 21.5, "mean_absolute_difference_in_changes_between_members_as_percent_of_their_mean_size": 28.3}, "RPBE against rev-vdW-DF2": {"on_each_member's_sign": {"agree": 4, "disagree": 0, "too_close_to_tell": 1}, "on_each_pair's_order": {"agree": 7, "disagree": 0, "too_close_to_tell": 3}, "mean_difference": 0.092, "mean_absolute_difference_as_percent_of_the_mean_size": 81.7, "mean_absolute_difference_in_changes_between_members_as_percent_of_their_mean_size": 87.7}}}, {"quantity": "the barrier, as the rise from the reactants to the highest of them, the top and the products, in eV", "methods_and_checks": ["Plane-wave PAW DFT. rev-vdW-DF2 made the structures and vibrations, from starts that learned potentials proposed, and r²SCAN+rVV10, optB88-vdW and RPBE are single points on those structures. optB88-vdW is close kin to rev-vdW-DF2, so their agreement shows little, and RPBE has no dispersion, so it binds large fragments too weakly. A star marks what is adsorbed. Each fragment is alone in its cell on a clean face, where a film that grows is crowded and rough. Energies are electronic, with no zero-point energy unless they say so. Against 15 barriers of small molecules on Ru, Rh, Ir and NiAl, derived from measurements (three are those of functionals that match molecular beams, one of them RPBE), the mean absolute error was 0.41 eV (46% of the mean size) in rev-vdW-DF2, 0.50 (55%) in r²SCAN+rVV10, 0.35 (39%) in optB88-vdW and 0.16 (18%) in RPBE. On average rev-vdW-DF2 put the 7 from the gas 0.56 eV (77%) too low, the 5 splittings on the surface 0.29 eV (31%) too low and the 3 recombinations 0.28 eV (22%) too high. In rev-vdW-DF2, 29 differences between them of over 0.2 eV (0.87 on average) were 58% off, and 86% had the right sign. So rev-vdW-DF2 missed our pass mark (0.2 eV and 25%, with differences under 50% off and 85% right in sign). RPBE met it. Trends between faces are barely tested. No measured case had a halogen, a precursor or a large ligand, or was on Mo or a silicide. In all 26 whole reactions that were checked against tabulated enthalpies (of metal halides, carbonyls and RuO₄), all four methods put the way from the gaseous precursor to the film too far uphill, by a mean 1.6 to 1.9 eV a molecule (47% to 57% of the mean size). Their spread doesn't show this error, and how it's shared among the steps is unknown."], "members": [{"member": "Ir(100)", "note": "In DFT a rough band between a minimum of the reactants and one of the products showed no saddle above both, so the top is the highest minimum on it.", "rev-vdW-DF2": 0.81, "r²SCAN+rVV10": 0.9, "optB88-vdW": 0.72, "RPBE": 0.65}, {"member": "Ir(111)", "rev-vdW-DF2": 1.24, "r²SCAN+rVV10": 1.3, "optB88-vdW": 1.15, "RPBE": 1.36}, {"member": "Ir(211)", "note": "The saddle's mode hardly changes the reacting Ir–O distance, so it's mainly another motion, such as a turn, a slide or an approach to the slab.", "rev-vdW-DF2": 0.61, "r²SCAN+rVV10": 0.69, "optB88-vdW": 0.56, "RPBE": 0.55}, {"member": "IrAl(110)", "note": "The saddle's mode hardly changes the reacting Ir–O distance, so it's mainly another motion, such as a turn, a slide or an approach to the slab.", "rev-vdW-DF2": 1.07, "r²SCAN+rVV10": 1.3, "optB88-vdW": 1.03, "RPBE": 1.0}, {"member": "IrSi(011)", "rev-vdW-DF2": 0.82, "r²SCAN+rVV10": 0.97, "optB88-vdW": 0.78, "RPBE": 0.76}], "agreement": {"margin": 0.05, "all methods but RPBE": {"on_each_member's_sign": {"agree": 5, "disagree": 0}, "on_each_pair's_order": {"agree": 8, "disagree": 0, "too_close_to_tell": 2}}, "all methods": {"on_each_member's_sign": {"agree": 5, "disagree": 0}, "on_each_pair's_order": {"agree": 8, "disagree": 0, "too_close_to_tell": 2}}, "r²SCAN+rVV10 against rev-vdW-DF2": {"on_each_member's_sign": {"agree": 5, "disagree": 0}, "on_each_pair's_order": {"agree": 8, "disagree": 0, "too_close_to_tell": 2}, "mean_difference": 0.122, "mean_absolute_difference_as_percent_of_the_mean_size": 13.4, "mean_absolute_difference_in_changes_between_members_as_percent_of_their_mean_size": 27.0}, "optB88-vdW against rev-vdW-DF2": {"on_each_member's_sign": {"agree": 5, "disagree": 0}, "on_each_pair's_order": {"agree": 9, "disagree": 0, "too_close_to_tell": 1}, "mean_difference": -0.062, "mean_absolute_difference_as_percent_of_the_mean_size": 6.8, "mean_absolute_difference_in_changes_between_members_as_percent_of_their_mean_size": 9.9}, "RPBE against rev-vdW-DF2": {"on_each_member's_sign": {"agree": 5, "disagree": 0}, "on_each_pair's_order": {"agree": 9, "disagree": 0, "too_close_to_tell": 1}, "mean_difference": -0.046, "mean_absolute_difference_as_percent_of_the_mean_size": 10.3, "mean_absolute_difference_in_changes_between_members_as_percent_of_their_mean_size": 37.5}}}]}